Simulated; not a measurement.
{"formula": "SrAg2In5", "space_group": "Immm", "property": "Bader charges", "method": {"name": "r²SCAN, with Bader's analysis of the density", "program": "our DFT code", "known_error": "In our tests on over 100 crystals, our DFT code's and VASP's mean charges of an element differed by 0.01 e in the median, and by about 0.3 e at most, in perchlorates, where our DFT code's match a calculation with all the electrons."}, "notes": ["Sites are numbered by element in the order of the structure's list, and are given only where an element's atoms differ by 0.05 e or more.", "A Bader charge is not an oxidation state: in a salt it's usually smaller, and in an alloy it also counts how the atoms share the space.", "Our own script averages the atoms' charges, and gives any maximum of the density on a bond between two like atoms of a non-metal or metalloid to those atoms.", "Electrons between the atoms, as in an electride, count as an atom's unless the density has a maximum there."], "values": {"mean_charges_e": {"Sr": 1.42, "Ag": -0.65, "In": -0.02}, "charges_of_unlike_sites_e": {"In1": -0.09, "In2": -0.01}, "mean_basin_volumes_Å3": {"Sr": 22.1, "Ag": 24.6, "In": 26.0}}, "structure": {"cell": {"a": 4.453, "b": 8.169, "c": 11.058}, "sites": [["Sr", "2a", 0, 0, 0], ["Ag", "4j", 0.5, 0, 0.2439], ["In", "2d", 0.5, 0, 0.5], ["In", "8l", 0, 0.1913, 0.3548]], "relaxed_in": "r²SCAN", "starting_structure": "a calculated one from the Alexandria database"}, "ground_state": {"method": "r²SCAN", "program": "our DFT code", "energy_above_hull_meV_per_atom": 21, "magnetic_order": "none"}, "run_times": {"this_property": ["Our DFT code, r²SCAN single point with Bader charges (8 atoms, 540 k-points): 24 s on 4 vCPUs (AMD EPYC)."]}}